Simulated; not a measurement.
{"formula": "La2Ag3Au", "space_group": "Pmm2", "property": "Bader charges", "method": {"name": "r²SCAN, with Bader's analysis of the density", "program": "our DFT code", "known_error": "In our tests on over 100 crystals, our DFT code's and VASP's mean charges of an element differed by 0.01 e in the median, and by about 0.3 e at most, in perchlorates, where our DFT code's match a calculation with all the electrons."}, "notes": ["Sites are numbered by element in the order of the structure's list, and are given only where an element's atoms differ by 0.05 e or more.", "A Bader charge is not an oxidation state: in a salt it's usually smaller, and in an alloy it also counts how the atoms share the space.", "Our own script averages the atoms' charges, and gives any maximum of the density on a bond between two like atoms of a non-metal or metalloid to those atoms.", "Electrons between the atoms, as in an electride, count as an atom's unless the density has a maximum there.", "The values leave out spin–orbit coupling."], "structure": {"cell": {"a": 3.735, "b": 4.773, "c": 8.288}, "sites": [["La", "1a", 0, 0, 0], ["La", "1b", 0, 0.5, 0.4792], ["Ag", "1c", 0.5, 0, 0.327], ["Ag", "1c", 0.5, 0, 0.6578], ["Ag", "1d", 0.5, 0.5, 0.8198], ["Au", "1d", 0.5, 0.5, 0.1547]], "relaxed_in": "r²SCAN", "starting_structure": "a calculated one from the Alexandria database"}, "values": {"mean_charges_e": {"La": 1.53, "Ag": -0.65, "Au": -1.1}, "charges_of_unlike_sites_e": {"Ag1": -0.63, "Ag2": -0.69, "Ag3": -0.63}, "mean_basin_volumes_Å3": {"La": 23.1, "Ag": 24.7, "Au": 27.4}}, "ground_state": {"method": "r²SCAN", "program": "our DFT code", "energy_above_hull_meV_per_atom": 26, "magnetic_order": "none"}, "run_times": {"this_property": ["Our DFT code, r²SCAN single point with Bader charges (6 atoms, 630 k-points): 45 s on 4 vCPUs (AMD EPYC)."]}}